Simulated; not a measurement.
{"material": "amorphous Ta₅₇Mg₃₃Al₁₀ oxide", "family": "amorphous high-κ oxides", "design": {"base": "Ta", "second": "Al", "second_percent": 10, "third": "Mg", "third_percent": 33, "fourth": null, "fourth_percent": 0, "nitrogen": 0}, "nominal_atomic_percent": {"Al": 3.44, "Mg": 11.36, "O": 65.58, "Ta": 19.62}, "method": "One cell of this glass, which learned potentials quenched from the melt and DFT then relaxed. One cell's values scatter about the glass's. Springs kept the hot anions from pairing. So fast a quench leaves more disorder than a real glass has, and the composition may really crystallise or unmix. VASP then calculated the cells in r²SCAN+rVV10 at one k-point, without spin. A cell counts as relaxed if no force is over 0.15 eV/Å. A learned potential proposes how the ions follow a strain or a field, and directions in which it slides are pinned. That can leave one cell's modulus a fifth too high. The moduli are Voigt's averages, an upper bound. Neighbours are counted within 1.32 times the cation's usual distance to its three nearest anions, and their means are over the cations. The mean bond length averages each kind of bond's median. The formation energy is from the elements' crystals and molecules, whose runs had their own cutoff and k-meshes, with no correction. The electrons' responses are plain r²SCAN's. The spectrum is of independent electrons on a finer mesh, with the empty bands raised by HSE06's shift. Tauc's line is fitted where α is 30,000 to 200,000 per cm, and no gap is given where it ends well below the cells' lowest transitions. The index is at 633 nm, from ε∞ in a finite field, with that spectrum's dispersion.", "check_against_measurements": {"summary": "Against measurements on dense films and bulk glasses of oxides and oxynitrides, this method's mean error, and its root-mean-square error in a change, were: density 1% low and 5% (45 cases); Young's modulus 18% low and 21% (29 cases); index 1% high and 3% (34 cases); dielectric constant κ 3% low and 37% (76 cases); Tauc gap 13% low and 23% (31 cases, and 1 with no value). Over amorphous materials of all sorts, they were 1% high and 2% for 50 bond lengths, and 1% high and 13% for 53 coordination numbers. No formation energy or thermal conductivity was compared.", "properties": {"density": {"bar": "met", "least_change_taken_as_resolved": "12%"}, "Young's modulus": {"bar": "missed, with an error in a change of 21% (23% among films), against a bar of 11% and 64% for predicting no change", "least_change_taken_as_resolved": "26%"}, "refractive index": {"bar": "missed, with an error in a change of 4.1% among films, against a bar of 3.5% and 19% for predicting no change", "least_change_taken_as_resolved": "7%"}, "dielectric constant κ": {"bar": "missed, with an error in a change of 37% (45% among films), against a bar of 15% and 90% for predicting no change", "least_change_taken_as_resolved": "57%"}, "Tauc gap": {"bar": "missed, with an error in a change of 23%, against a bar of 9% and 39% for predicting no change", "least_change_taken_as_resolved": "26%"}, "mean bond length": {"bar": "missed, with an error in a change of 2.7% among films, against a bar of 2% and 22% for predicting no change", "least_change_taken_as_resolved": "4%"}, "mean coordination number": {"bar": "missed, with an error in a change of 13% (15% among films), against a bar of 10% and 69% for predicting no change", "least_change_taken_as_resolved": "17%"}}}, "atoms_in_the_cell": {"Al": 3, "Mg": 11, "O": 63, "Ta": 19}, "density_g_per_cm3": 6.555, "youngs_modulus_gpa": 115.104, "mean_coordination": 5.455, "mean_bond_length_angstrom": 1.99, "formation_energy_ev_per_atom": -3.062, "static_dielectric_constant": 15.534, "refractive_index": 1.969, "tauc_gap_ev": 4.731, "bulk_modulus_gpa": 84.522, "shear_modulus_gpa": 45.208, "electronic_dielectric_constant": 3.745, "hse06_gap_between_levels_at_gamma_ev": 4.852, "failures": [], "structure_from_the_learned_potential": {"cubic_cell_side_angstrom": 10.692, "positions_angstrom": {"Al": [[9.495, 1.905, 10.322], [8.428, 2.795, 1.833], [0.433, 9.796, 3.561]], "Mg": [[5.814, 4.89, 4.558], [3.482, 3.425, 10.691], [6.487, 0.832, 7.298], [0.62, 9.951, 0.593], [6.313, 5.124, 1.381], [2.527, 8.723, 5.267], [0.671, 4.206, 1.711], [8.441, 3.283, 7.224], [1.288, 3.778, 4.761], [4.177, 1.51, 4.734], [6.536, 8.3, 0.976]], "O": [[9.066, 6.149, 8.978], [10.496, 0.371, 4.67], [10.36, 3.103, 6.338], [9.836, 2.636, 8.745], [0.573, 8.579, 5.067], [8.715, 8.822, 4.995], [2.383, 2.751, 8.895], [5.145, 9.666, 0.948], [9.559, 6.075, 5.732], [10.052, 10.221, 7.429], [2.722, 10.375, 0.886], [7.583, 0.119, 8.715], [4.042, 2.322, 6.766], [5.504, 2.986, 4.142], [10.69, 6.033, 0.775], [0.44, 7.449, 7.707], [4.351, 8.499, 9.391], [4.856, 10.418, 7.941], [7.971, 1.622, 3.068], [5.473, 8.92, 3.407], [1.944, 5.027, 3.246], [6.224, 8.737, 5.949], [4.977, 5.534, 2.885], [5.996, 0.766, 5.35], [1.869, 7.546, 10.025], [3.423, 7.762, 1.362], [7.886, 6.574, 0.811], [5.519, 6.628, 0.11], [4.098, 0.623, 2.866], [7.141, 6.405, 4.35], [2.504, 10.597, 9.057], [3.265, 7.618, 3.782], [7.872, 8.481, 2.435], [7.103, 4.64, 9.916], [4.87, 5.005, 6.213], [2.283, 2.184, 4.111], [10.022, 8.301, 10.344], [9.91, 0.194, 10.195], [9.623, 6.494, 3.168], [1.241, 1.429, 7.104], [6.83, 2.633, 8.107], [2.182, 2.743, 1.299], [6.105, 6.88, 8.079], [2.229, 9.854, 3.483], [0.744, 4.902, 9.059], [4.894, 1.32, 10.037], [0.565, 0.536, 2.237], [3.061, 5.356, 0.69], [7.788, 2.119, 0.24], [5.361, 3.487, 0.817], [7.831, 4.316, 2.583], [2.005, 4.222, 6.625], [4.691, 3.778, 9.057], [10.283, 3.918, 3.685], [10.649, 8.795, 2.163], [8.597, 8.272, 7.598], [3.081, 10.577, 5.912], [7.439, 8.486, 9.915], [8.297, 1.479, 6.186], [7.722, 3.89, 5.337], [3.398, 5.84, 8.557], [9.989, 2.916, 1.013], [3.616, 7.923, 6.671]], "Ta": [[8.846, 9.59, 9.017], [9.51, 7.378, 1.548], [2.267, 1.291, 2.464], [0.254, 6.712, 9.462], [10.163, 1.013, 6.302], [9.918, 7.858, 6.25], [7.114, 8.258, 4.226], [3.861, 9.331, 2.522], [0.844, 3.35, 8.009], [3.273, 6.148, 2.592], [8.905, 5.03, 4.149], [7.059, 2.092, 4.607], [3.637, 6.764, 10.149], [7.314, 6.494, 9.513], [3.052, 0.823, 7.458], [4.108, 10.326, 10.135], [6.241, 2.866, 9.928], [3.826, 4.251, 7.441], [5.128, 8.435, 7.429]]}}, "structure_relaxed_by_dft": {"cubic_cell_side_angstrom": 10.669, "positions_angstrom": {"Al": [[9.472, 1.903, 10.291], [8.418, 2.783, 1.835], [0.429, 9.792, 3.564]], "Mg": [[5.822, 4.883, 4.546], [3.479, 3.431, 0.023], [6.458, 0.847, 7.27], [0.618, 9.924, 0.592], [6.307, 5.12, 1.388], [2.527, 8.732, 5.267], [0.652, 4.206, 1.713], [8.404, 3.293, 7.208], [1.27, 3.77, 4.754], [4.167, 1.507, 4.732], [6.516, 8.291, 1.002]], "O": [[9.064, 6.11, 8.983], [10.453, 0.388, 4.652], [10.332, 3.114, 6.31], [9.802, 2.605, 8.699], [0.581, 8.581, 5.062], [8.705, 8.814, 5.003], [2.391, 2.697, 8.838], [5.125, 9.649, 0.943], [9.567, 6.056, 5.725], [10.026, 10.16, 7.403], [2.708, 10.338, 0.9], [7.557, 0.129, 8.679], [4.058, 2.323, 6.75], [5.486, 2.985, 4.133], [0.005, 6.013, 0.763], [0.456, 7.413, 7.696], [4.343, 8.48, 9.368], [4.846, 10.397, 7.928], [7.97, 1.59, 3.047], [5.494, 8.895, 3.354], [1.929, 5.026, 3.254], [6.199, 8.705, 5.917], [4.967, 5.53, 2.886], [5.986, 0.748, 5.323], [1.863, 7.549, 10.01], [3.41, 7.742, 1.355], [7.865, 6.541, 0.822], [5.509, 6.617, 0.111], [4.098, 0.632, 2.86], [7.156, 6.39, 4.327], [2.482, 10.577, 9.049], [3.268, 7.645, 3.769], [7.903, 8.468, 2.419], [7.093, 4.62, 9.884], [4.876, 5.009, 6.196], [2.28, 2.192, 4.115], [9.998, 8.283, 10.337], [9.887, 0.192, 10.173], [9.628, 6.451, 3.144], [1.226, 1.423, 7.063], [6.784, 2.642, 8.07], [2.165, 2.739, 1.292], [6.088, 6.858, 8.069], [2.224, 9.879, 3.488], [0.775, 4.861, 9.063], [4.875, 1.32, 10.0], [0.548, 0.545, 2.23], [3.065, 5.342, 0.698], [7.772, 2.107, 0.242], [5.355, 3.482, 0.824], [7.801, 4.294, 2.591], [2.006, 4.22, 6.601], [4.663, 3.777, 9.062], [10.263, 3.878, 3.652], [10.663, 8.766, 2.177], [8.562, 8.234, 7.596], [3.088, 10.573, 5.9], [7.417, 8.479, 9.917], [8.262, 1.489, 6.184], [7.7, 3.883, 5.334], [3.374, 5.838, 8.526], [9.967, 2.927, 0.991], [3.601, 7.901, 6.66]], "Ta": [[8.814, 9.568, 9.007], [9.49, 7.385, 1.544], [2.261, 1.288, 2.469], [0.249, 6.661, 9.459], [10.121, 1.005, 6.295], [9.915, 7.849, 6.259], [7.113, 8.249, 4.217], [3.843, 9.312, 2.518], [0.842, 3.33, 7.967], [3.26, 6.14, 2.592], [8.904, 5.016, 4.153], [7.046, 2.087, 4.58], [3.615, 6.759, 10.125], [7.297, 6.478, 9.507], [3.046, 0.841, 7.46], [4.096, 10.297, 10.11], [6.224, 2.855, 9.907], [3.825, 4.253, 7.423], [5.118, 8.413, 7.414]]}}, "run_times": ["melt and quench on the learned potential PET-MAD-S 1.6 (with VASP's single points, to correct its pressure), 6 runs (96 to 102 atoms): 2,913 to 7,277 s each on 4 vCPUs (AMD EPYC, Intel Xeon).", "r²SCAN+rVV10 relaxation in VASP, 6 runs (96 to 102 atoms): 261 to 2,104 s each on 16 vCPUs (AMD EPYC, Intel Xeon).", "r²SCAN response to a field in VASP, 4 runs (96 to 102 atoms): 760 to 1,563 s each on 16 vCPUs (AMD EPYC, Intel Xeon).", "r²SCAN+rVV10 force constants in VASP, 4 runs (96 to 102 atoms): 384 to 679 s each on 16 vCPUs (AMD EPYC).", "r²SCAN+rVV10 elastic constants in VASP, 6 runs (96 to 102 atoms): 610 to 1,033 s each on 16 vCPUs (AMD EPYC, Intel Xeon).", "HSE06 levels in VASP, 4 runs (96 to 102 atoms): 146 to 272 s each on 16 vCPUs (AMD EPYC, Intel Xeon).", "r²SCAN optical spectrum in VASP, 4 runs (96 to 102 atoms): 370 to 864 s each on 16 vCPUs (AMD EPYC, Intel Xeon).", "r²SCAN response to a field in VASP (again, by damped steps, as the Born charges had missed their sum rule) (102 atoms): 2,857 s on 16 vCPUs (AMD EPYC)."]}